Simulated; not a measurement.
{"material": "amorphous Mg₀.₅Si₀.₅O₁.₀₉N₀.₂₇ on GaN", "family": "amorphous insulators on GaN and silicon carbide", "design": {"channel": "GaN", "host": "Mg", "guest": "Si", "share": 0.5, "nitrogen": 0.2}, "what": "one periodic stack of amorphous Mg₀.₅Si₀.₅O₁.₀₉N₀.₂₇ and GaN(0001), with two interfaces", "formula": "Ga120Mg28H18N136O69Si28", "method": "Quenched from the melt with the learned potential PET-MAD, and partly relaxed in r²SCAN with the channel's inner planes held. The barriers use this stack's line-up, HSE06 edges for the channel, and dielectric-dependent PBE0 edges for the vibrating glass. The channel is two mirrored halves, whose backs are capped with hydrogen and face each other across a gap.", "check_against_measurements": {"summary": "Barriers for holes were compared with 18 photoemission values from three groups, mostly of simple oxides on GaN. A change of insulator within one group's values was 0.63 eV off, against 1.03 eV for predicting no change, but among the metal oxides alone it was hardly better than predicting no change. Barriers for electrons failed the same check (1.6 eV off, no better than no change), and oxynitrides, the interface's own dipole and the other properties are unchecked.", "properties": {"barrier for holes": {"bar": "missed, with an error in a change of 0.63 eV, where 0.5 was allowed and predicting no change gives 1.03", "least_change_taken_as_resolved": "0.65 eV"}}, "failed": {"barrier for electrons": "an error in a change of 1.63 eV, against a bar of 0.50 and 1.60 for predicting no change"}}, "known_limit": "Against 12 measured cases on GaN and SiC, ten of this method's conduction edges were within about 0.8 eV, as often high as low. MgO's was about 3 eV too low, and that of an oxide of Al and Ti 1.5 eV too high. So a change in the barrier for electrons between insulators was no better than predicting none.", "caveats": ["By our own rule, a cell is partly crystallised if its cations' strongest Bragg peak is over half a perfect crystal's. Glassy ones have 0.15 to 0.4 of it, and some lie between.", "The hybrid's gaps of these glasses can miss those of real films by about 2 eV either way. Silica's is 9.9 eV against a measured 8.9 (Afanas'ev and Stesmans, 2000), and MgO's barriers on GaN are 2.3 eV for holes and 0.1 for electrons, against a measured 1.2 and 2.8 (Supardan and colleagues, 2019)."], "why_null": "On GaN, this method put the conduction edge about 3 eV too low for MgO, and 1.5 eV too high for an oxide of Al and Ti, so it gives no barrier for electrons for insulators like those.", "against_photoemission": "This very pair wasn't compared. In the check's MgO on GaN, the insulator's conduction edge over the channel's valence edge is 2.91 eV below one group's measured value, and the barrier for holes is 1.12 eV above one group's measured value. In the check's SiO₂ on GaN, the barrier for holes is within 0.1 eV of the median of 2 series of measurements (whose values span 1.2 eV). Nitrogen moves the valence edge, and this design may miss by another amount.", "quench_ps": 13.8, "partly_crystallised": false, "strongest_bragg_peak_of_the_cations": 0.276, "barriers_ev": {"electrons": null, "holes": 0.132}, "r2scan_gap_at_one_k_point_ev": 0.259, "largest_force_left_ev_angstrom": 0.09, "structure_from_learned_potential": {"lattice_angstrom": [[9.567, 5.524, 0.0], [-9.567, 5.524, 0.0], [0.0, 0.0, 46.509]], "sites_fractional": [["Ga", 0.9936, 0.4971, 0.6034], ["Ga", 0.1628, 0.8328, 0.6015], ["Ga", 0.9985, 0.0042, 0.6024], ["Ga", 0.1608, 0.331, 0.6099], ["Ga", 0.3293, 0.6599, 0.6016], ["Ga", 0.333, 0.1647, 0.6023], ["Ga", 0.4975, 0.4985, 0.6081], ["Ga", 0.6609, 0.8329, 0.6], ["Ga", 0.4969, 0.998, 0.5998], ["Ga", 0.6666, 0.3377, 0.5991], ["Ga", 0.8329, 0.6701, 0.5988], ["Ga", 0.8283, 0.1683, 0.6077], ["N", 0.1627, 0.6644, 0.5906], ["N", 0.3309, 0.9975, 0.5884], ["N", 0.168, 0.1693, 0.5907], ["N", 0.3308, 0.4942, 0.5909], ["N", 0.4932, 0.8312, 0.5878], ["N", 0.4957, 0.3344, 0.5897], ["N", 0.6606, 0.6641, 0.59], ["N", 0.829, 0.0025, 0.5897], ["N", 0.6631, 0.1658, 0.5901], ["N", 0.8351, 0.5035, 0.5869], ["N", 0.0006, 0.8377, 0.5882], ["N", 0.9942, 0.3307, 0.5913], ["Ga", 0.1658, 0.6657, 0.5475], ["Ga", 0.3329, 0.0002, 0.5464], ["Ga", 0.167, 0.1684, 0.5483], ["Ga", 0.3326, 0.4971, 0.5487], ["Ga", 0.4987, 0.8325, 0.5461], ["Ga", 0.4986, 0.3343, 0.5475], ["Ga", 0.6642, 0.6648, 0.5473], ["Ga", 0.8335, 0.0016, 0.5477], ["Ga", 0.668, 0.1667, 0.5473], ["Ga", 0.8348, 0.5005, 0.5459], ["Ga", 0.0005, 0.8348, 0.5465], ["Ga", 0.9999, 0.3323, 0.549], ["N", 0.0, 0.5, 0.5337], ["N", 0.1667, 0.8333, 0.5337], ["N", 0.0, 0.0, 0.5337], ["N", 0.1667, 0.3333, 0.5337], ["N", 0.3333, 0.6667, 0.5337], ["N", 0.3333, 0.1667, 0.5337], ["N", 0.5, 0.5, 0.5337], ["N", 0.6667, 0.8333, 0.5337], ["N", 0.5, 0.0, 0.5337], ["N", 0.6667, 0.3333, 0.5337], ["N", 0.8333, 0.6667, 0.5337], ["N", 0.8333, 0.1667, 0.5337], ["Ga", 0.0, 0.5, 0.4916], ["Ga", 0.1667, 0.8333, 0.4916], ["Ga", 0.0, 0.0, 0.4916], ["Ga", 0.1667, 0.3333, 0.4916], ["Ga", 0.3333, 0.6667, 0.4916], ["Ga", 0.3333, 0.1667, 0.4916], ["Ga", 0.5, 0.5, 0.4916], ["Ga", 0.6667, 0.8333, 0.4916], ["Ga", 0.5, 0.0, 0.4916], ["Ga", 0.6667, 0.3333, 0.4916], ["Ga", 0.8333, 0.6667, 0.4916], ["Ga", 0.8333, 0.1667, 0.4916], ["N", 0.1667, 0.6667, 0.4778], ["N", 0.3333, 1.0, 0.4778], ["N", 0.1667, 0.1667, 0.4778], ["N", 0.3333, 0.5, 0.4778], ["N", 0.5, 0.8333, 0.4778], ["N", 0.5, 0.3333, 0.4778], ["N", 0.6667, 0.6667, 0.4778], ["N", 0.8333, 1.0, 0.4778], ["N", 0.6667, 0.1667, 0.4778], ["N", 0.8333, 0.5, 0.4778], ["N", 0.0, 0.8333, 0.4778], ["N", 1.0, 0.3333, 0.4778], ["Ga", 0.1667, 0.6667, 0.4358], ["Ga", 0.3333, 1.0, 0.4358], ["Ga", 0.1667, 0.1667, 0.4358], ["Ga", 0.3333, 0.5, 0.4358], ["Ga", 0.5, 0.8333, 0.4358], ["Ga", 0.5, 0.3333, 0.4358], ["Ga", 0.6667, 0.6667, 0.4358], ["Ga", 0.8333, 1.0, 0.4358], ["Ga", 0.6667, 0.1667, 0.4358], ["Ga", 0.8333, 0.5, 0.4358], ["Ga", 0.0, 0.8333, 0.4358], ["Ga", 1.0, 0.3333, 0.4358], ["N", 0.0, 0.5, 0.422], ["N", 0.1667, 0.8333, 0.422], ["N", 0.0, 0.0, 0.422], ["N", 0.1667, 0.3333, 0.422], ["N", 0.3333, 0.6667, 0.422], ["N", 0.3333, 0.1667, 0.422], ["N", 0.5, 0.5, 0.422], ["N", 0.6667, 0.8333, 0.422], ["N", 0.5, 0.0, 0.422], ["N", 0.6667, 0.3333, 0.422], ["N", 0.8333, 0.6667, 0.422], ["N", 0.8333, 0.1667, 0.422], ["Ga", 0.0, 0.5, 0.3799], ["Ga", 0.1667, 0.8333, 0.3799], ["Ga", 0.0, 0.0, 0.3799], ["Ga", 0.1667, 0.3333, 0.3799], ["Ga", 0.3333, 0.6667, 0.3799], ["Ga", 0.3333, 0.1667, 0.3799], ["Ga", 0.5, 0.5, 0.3799], ["Ga", 0.6667, 0.8333, 0.3799], ["Ga", 0.5, 0.0, 0.3799], ["Ga", 0.6667, 0.3333, 0.3799], ["Ga", 0.8333, 0.6667, 0.3799], ["Ga", 0.8333, 0.1667, 0.3799], ["N", 0.1667, 0.6667, 0.3661], ["N", 0.3333, 1.0, 0.3661], ["N", 0.1667, 0.1667, 0.3661], ["N", 0.3333, 0.5, 0.3661], ["N", 0.5, 0.8333, 0.3661], ["N", 0.5, 0.3333, 0.3661], ["N", 0.6667, 0.6667, 0.3661], ["N", 0.8333, 1.0, 0.3661], ["N", 0.6667, 0.1667, 0.3661], ["N", 0.8333, 0.5, 0.3661], ["N", 0.0, 0.8333, 0.3661], ["N", 1.0, 0.3333, 0.3661], ["H", 0.3333, 1.0, 0.3442], ["H", 0.1667, 0.1667, 0.3442], ["H", 0.3333, 0.5, 0.3442], ["H", 0.5, 0.8333, 0.3442], ["H", 0.6667, 0.6667, 0.3442], ["H", 0.6667, 0.1667, 0.3442], ["H", 0.8333, 0.5, 0.3442], ["H", 0.0, 0.8333, 0.3442], ["H", 1.0, 0.3333, 0.3442], ["Ga", 0.997, 0.5017, 0.0], ["Ga", 0.171, 0.8285, 0.9991], ["Ga", 0.0098, 0.0095, 0.9998], ["Ga", 0.1763, 0.3458, 0.9964], ["Ga", 0.3404, 0.6716, 0.9991], ["Ga", 0.337, 0.1659, 0.9973], ["Ga", 0.5013, 0.5005, 0.0026], ["Ga", 0.6694, 0.8337, 0.0033], ["Ga", 0.5043, 0.9993, 0.9989], ["Ga", 0.6664, 0.3397, 0.003], ["Ga", 0.8391, 0.6729, 0.0046], ["Ga", 0.8346, 0.1674, 0.0062], ["N", 0.1683, 0.6608, 0.0136], ["N", 0.3364, 0.9977, 0.0124], ["N", 0.1749, 0.1774, 0.0124], ["N", 0.3379, 0.5061, 0.0141], ["N", 0.5028, 0.8348, 0.0152], ["N", 0.499, 0.3336, 0.0151], ["N", 0.6682, 0.6664, 0.0152], ["N", 0.837, 0.0022, 0.0146], ["N", 0.6681, 0.1712, 0.0129], ["N", 0.8349, 0.5024, 0.0158], ["N", 0.0096, 0.8406, 0.0138], ["N", 0.0027, 0.3357, 0.0122], ["Ga", 0.1675, 0.6663, 0.0557], ["Ga", 0.3335, 1.0, 0.055], ["Ga", 0.169, 0.1692, 0.0547], ["Ga", 0.3333, 0.5008, 0.0559], ["Ga", 0.4991, 0.8329, 0.0565], ["Ga", 0.4985, 0.3326, 0.0566], ["Ga", 0.6661, 0.6659, 0.0571], ["Ga", 0.8344, 0.9992, 0.057], ["Ga", 0.665, 0.1664, 0.0566], ["Ga", 0.834, 0.5, 0.0572], ["Ga", 0.003, 0.8356, 0.0561], ["Ga", 0.0029, 0.3355, 0.0559], ["N", 0.0, 0.5, 0.0696], ["N", 0.1667, 0.8333, 0.0696], ["N", 0.0, 0.0, 0.0696], ["N", 0.1667, 0.3333, 0.0696], ["N", 0.3333, 0.6667, 0.0696], ["N", 0.3333, 0.1667, 0.0696], ["N", 0.5, 0.5, 0.0696], ["N", 0.6667, 0.8333, 0.0696], ["N", 0.5, 0.0, 0.0696], ["N", 0.6667, 0.3333, 0.0696], ["N", 0.8333, 0.6667, 0.0696], ["N", 0.8333, 0.1667, 0.0696], ["Ga", 0.0, 0.5, 0.1117], ["Ga", 0.1667, 0.8333, 0.1117], ["Ga", 0.0, 0.0, 0.1117], ["Ga", 0.1667, 0.3333, 0.1117], ["Ga", 0.3333, 0.6667, 0.1117], ["Ga", 0.3333, 0.1667, 0.1117], ["Ga", 0.5, 0.5, 0.1117], ["Ga", 0.6667, 0.8333, 0.1117], ["Ga", 0.5, 0.0, 0.1117], ["Ga", 0.6667, 0.3333, 0.1117], ["Ga", 0.8333, 0.6667, 0.1117], ["Ga", 0.8333, 0.1667, 0.1117], ["N", 0.1667, 0.6667, 0.1255], ["N", 0.3333, 1.0, 0.1255], ["N", 0.1667, 0.1667, 0.1255], ["N", 0.3333, 0.5, 0.1255], ["N", 0.5, 0.8333, 0.1255], ["N", 0.5, 0.3333, 0.1255], ["N", 0.6667, 0.6667, 0.1255], ["N", 0.8333, 1.0, 0.1255], ["N", 0.6667, 0.1667, 0.1255], ["N", 0.8333, 0.5, 0.1255], ["N", 0.0, 0.8333, 0.1255], ["N", 1.0, 0.3333, 0.1255], ["Ga", 0.1667, 0.6667, 0.1675], ["Ga", 0.3333, 1.0, 0.1675], ["Ga", 0.1667, 0.1667, 0.1675], ["Ga", 0.3333, 0.5, 0.1675], ["Ga", 0.5, 0.8333, 0.1675], ["Ga", 0.5, 0.3333, 0.1675], ["Ga", 0.6667, 0.6667, 0.1675], ["Ga", 0.8333, 1.0, 0.1675], ["Ga", 0.6667, 0.1667, 0.1675], ["Ga", 0.8333, 0.5, 0.1675], ["Ga", 0.0, 0.8333, 0.1675], ["Ga", 1.0, 0.3333, 0.1675], ["N", 0.0, 0.5, 0.1813], ["N", 0.1667, 0.8333, 0.1813], ["N", 0.0, 0.0, 0.1813], ["N", 0.1667, 0.3333, 0.1813], ["N", 0.3333, 0.6667, 0.1813], ["N", 0.3333, 0.1667, 0.1813], ["N", 0.5, 0.5, 0.1813], ["N", 0.6667, 0.8333, 0.1813], ["N", 0.5, 0.0, 0.1813], ["N", 0.6667, 0.3333, 0.1813], ["N", 0.8333, 0.6667, 0.1813], ["N", 0.8333, 0.1667, 0.1813], ["Ga", 0.0, 0.5, 0.2234], ["Ga", 0.1667, 0.8333, 0.2234], ["Ga", 0.0, 0.0, 0.2234], ["Ga", 0.1667, 0.3333, 0.2234], ["Ga", 0.3333, 0.6667, 0.2234], ["Ga", 0.3333, 0.1667, 0.2234], ["Ga", 0.5, 0.5, 0.2234], ["Ga", 0.6667, 0.8333, 0.2234], ["Ga", 0.5, 0.0, 0.2234], ["Ga", 0.6667, 0.3333, 0.2234], ["Ga", 0.8333, 0.6667, 0.2234], ["Ga", 0.8333, 0.1667, 0.2234], ["N", 0.1667, 0.6667, 0.2371], ["N", 0.3333, 1.0, 0.2371], ["N", 0.1667, 0.1667, 0.2371], ["N", 0.3333, 0.5, 0.2371], ["N", 0.5, 0.8333, 0.2371], ["N", 0.5, 0.3333, 0.2371], ["N", 0.6667, 0.6667, 0.2371], ["N", 0.8333, 1.0, 0.2371], ["N", 0.6667, 0.1667, 0.2371], ["N", 0.8333, 0.5, 0.2371], ["N", 0.0, 0.8333, 0.2371], ["N", 1.0, 0.3333, 0.2371], ["H", 0.3333, 1.0, 0.2591], ["H", 0.1667, 0.1667, 0.2591], ["H", 0.3333, 0.5, 0.2591], ["H", 0.5, 0.8333, 0.2591], ["H", 0.6667, 0.6667, 0.2591], ["H", 0.6667, 0.1667, 0.2591], ["H", 0.8333, 0.5, 0.2591], ["H", 0.0, 0.8333, 0.2591], ["H", 1.0, 0.3333, 0.2591], ["O", 0.8971, 0.0786, 0.6935], ["Mg", 0.1032, 0.1711, 0.6758], ["Si", 0.5561, 0.8448, 0.9476], ["Mg", 0.7491, 0.9179, 0.8865], ["N", 0.2102, 0.5611, 0.694], ["O", 0.5299, 0.3509, 0.9143], ["O", 0.4024, 0.5278, 0.9111], ["O", 0.6582, 0.1472, 0.825], ["Mg", 0.7106, 0.7862, 0.7711], ["Mg", 0.8127, 0.9769, 0.6563], ["O", 0.687, 0.3882, 0.637], ["O", 0.9326, 0.4834, 0.9611], ["N", 0.7101, 0.1132, 0.8842], ["O", 0.9583, 0.5015, 0.6441], ["Si", 0.481, 0.5438, 0.8789], ["Mg", 0.5227, 0.3126, 0.6626], ["N", 0.9148, 0.6353, 0.8694], ["O", 0.6789, 0.3671, 0.7354], ["N", 0.1918, 0.3979, 0.9567], ["Si", 0.1623, 0.912, 0.7103], ["N", 0.0603, 0.9657, 0.6956], ["O", 0.5837, 0.8638, 0.914], ["Si", 0.485, 0.8147, 0.6543], ["O", 0.2061, 0.1878, 0.9105], ["Si", 0.5136, 0.8615, 0.7211], ["O", 0.3196, 0.3323, 0.8098], ["Mg", 0.0385, 0.4326, 0.9319], ["N", 0.8023, 0.5439, 0.9152], ["O", 0.8422, 0.6716, 0.9647], ["Mg", 0.5208, 0.0029, 0.8997], ["O", 0.8695, 0.479, 0.7717], ["N", 0.4299, 0.3779, 0.8653], ["Mg", 0.3165, 0.9021, 0.7626], ["O", 0.1241, 0.9555, 0.8884], ["Si", 0.1023, 0.09, 0.8845], ["O", 0.19, 0.145, 0.8522], ["Mg", 0.0769, 0.1885, 0.9376], ["N", 0.6864, 0.3445, 0.8687], ["O", 0.963, 0.2248, 0.7571], ["O", 0.9996, 0.016, 0.9612], ["O", 0.6752, 0.8192, 0.9633], ["Si", 0.0533, 0.6799, 0.846], ["O", 0.1905, 0.9478, 0.7436], ["O", 0.4735, 0.4755, 0.9602], ["O", 0.0734, 0.4203, 0.8034], ["O", 0.2088, 0.2907, 0.7101], ["Mg", 0.2809, 0.0551, 0.9194], ["Si", 0.518, 0.2992, 0.8805], ["O", 0.8843, 0.9432, 0.7421], ["O", 0.9838, 0.9948, 0.6414], ["O", 0.0799, 0.5411, 0.8518], ["Si", 0.8101, 0.672, 0.8917], ["O", 0.3214, 0.5011, 0.7659], ["O", 0.9248, 0.3976, 0.8965], ["O", 0.601, 0.3685, 0.7907], ["O", 0.4792, 0.8647, 0.8291], ["Mg", 0.9905, 0.8403, 0.6598], ["Si", 0.8892, 0.2026, 0.8909], ["Mg", 0.063, 0.5941, 0.7866], ["O", 0.1021, 0.1227, 0.7774], ["O", 0.5518, 0.6974, 0.8032], ["O", 0.6004, 0.0277, 0.7176], ["O", 0.8569, 0.6717, 0.6386], ["Mg", 0.259, 0.478, 0.727], ["Si", 0.7265, 0.2184, 0.8553], ["O", 0.4517, 0.502, 0.7059], ["Si", 0.3254, 0.9835, 0.6557], ["Mg", 0.7825, 0.0514, 0.8253], ["Mg", 0.2738, 0.1268, 0.7654], ["Mg", 0.5336, 0.1713, 0.7988], ["Mg", 0.9394, 0.3802, 0.7473], ["O", 0.5015, 0.4911, 0.6483], ["O", 0.1168, 0.572, 0.746], ["O", 0.6406, 0.2423, 0.6868], ["Mg", 0.4079, 0.6908, 0.7763], ["O", 0.5573, 0.9788, 0.9626], ["O", 0.4211, 0.2461, 0.6984], ["N", 0.1521, 0.3373, 0.6492], ["N", 0.2284, 0.8002, 0.8533], ["O", 0.3434, 0.7979, 0.7301], ["O", 0.428, 0.127, 0.8826], ["Mg", 0.4743, 0.4573, 0.7817], ["O", 0.6499, 0.6102, 0.8806], ["O", 0.0184, 0.6957, 0.8139], ["O", 0.3124, 0.9758, 0.6903], ["N", 0.3805, 0.18, 0.9586], ["O", 0.6623, 0.3968, 0.9632], ["N", 0.3862, 0.6939, 0.9561], ["Mg", 0.2623, 0.6476, 0.8744], ["Mg", 0.854, 0.8431, 0.9461], ["Mg", 0.513, 0.1567, 0.7226], ["O", 0.1758, 0.8669, 0.642], ["O", 0.4505, 0.9444, 0.6454], ["O", 0.7006, 0.8711, 0.8463], ["Mg", 0.1703, 0.331, 0.783], ["O", 0.9332, 0.2293, 0.9262], ["O", 0.5055, 0.7999, 0.6881], ["Si", 0.4976, 0.3375, 0.9477], ["O", 0.8237, 0.9879, 0.79], ["Si", 0.8377, 0.4695, 0.8859], ["N", 0.7747, 0.5274, 0.6862], ["O", 0.5615, 0.7963, 0.7466], ["Si", 0.3717, 0.3355, 0.7163], ["O", 0.6914, 0.5959, 0.7634], ["O", 0.3879, 0.3133, 0.7499], ["O", 0.7838, 0.8126, 0.689], ["O", 0.1862, 0.6209, 0.9159], ["O", 0.3455, 0.9002, 0.9203], ["O", 0.6316, 0.8461, 0.6398], ["N", 0.9016, 0.2602, 0.8505], ["Si", 0.7177, 0.4636, 0.767], ["Si", 0.751, 0.3851, 0.7035], ["Si", 0.2647, 0.7533, 0.937], ["N", 0.4373, 0.6444, 0.86], ["Si", 0.0531, 0.3932, 0.8375], ["O", 0.4462, 0.0962, 0.7622], ["Mg", 0.0458, 0.4227, 0.6704], ["O", 0.8401, 0.8147, 0.9062], ["O", 0.2838, 0.7636, 0.7922], ["O", 0.3756, 0.1373, 0.6417], ["Mg", 0.3295, 0.4997, 0.6671], ["Si", 0.9457, 0.0758, 0.7665], ["O", 0.3607, 0.6719, 0.6414], ["N", 0.9503, 0.0869, 0.885], ["Si", 0.8189, 0.5279, 0.9497], ["O", 0.3516, 0.0118, 0.8172], ["Mg", 0.2596, 0.0036, 0.8562], ["Mg", 0.6401, 0.6117, 0.6869], ["Si", 0.9043, 0.9442, 0.7072], ["Si", 0.5446, 0.7601, 0.835], ["Si", 0.1848, 0.6606, 0.7162], ["Mg", 0.7597, 0.1529, 0.6893], ["O", 0.1813, 0.3758, 0.8517], ["O", 0.8, 0.144, 0.6465], ["O", 0.1736, 0.7751, 0.9616], ["O", 0.886, 0.3579, 0.7055], ["Si", 0.3523, 0.5171, 0.944], ["Si", 0.3298, 0.8558, 0.8229], ["Si", 0.2844, 0.3119, 0.8433], ["Si", 0.8222, 0.5203, 0.6521], ["O", 0.1024, 0.7431, 0.706]]}, "structure_after_r2scan": {"lattice_angstrom": [[9.567, 5.524, 0.0], [-9.567, 5.524, 0.0], [0.0, 0.0, 46.509]], "sites_fractional": [["Ga", 0.992, 0.495, 0.6039], ["Ga", 0.1618, 0.8314, 0.602], ["Ga", 0.9976, 0.0014, 0.6029], ["Ga", 0.1587, 0.33, 0.61], ["Ga", 0.3291, 0.6584, 0.6016], ["Ga", 0.3335, 0.1631, 0.6027], ["Ga", 0.4905, 0.4905, 0.6067], ["Ga", 0.6603, 0.8301, 0.6001], ["Ga", 0.4963, 0.9963, 0.6006], ["Ga", 0.6659, 0.3368, 0.5999], ["Ga", 0.8315, 0.668, 0.5994], ["Ga", 0.827, 0.164, 0.608], ["N", 0.1618, 0.6629, 0.5908], ["N", 0.3302, 0.9952, 0.5885], ["N", 0.1675, 0.1671, 0.5911], ["N", 0.3272, 0.4926, 0.59], ["N", 0.4932, 0.8302, 0.5878], ["N", 0.4953, 0.3299, 0.5888], ["N", 0.6588, 0.6609, 0.5899], ["N", 0.8284, 0.9997, 0.5895], ["N", 0.6625, 0.1648, 0.5904], ["N", 0.8341, 0.5019, 0.5871], ["N", 0.9997, 0.8354, 0.5882], ["N", 0.9916, 0.3285, 0.5912], ["Ga", 0.1655, 0.6655, 0.5479], ["Ga", 0.3329, 0.0, 0.5468], ["Ga", 0.1671, 0.1683, 0.5487], ["Ga", 0.332, 0.4971, 0.5485], ["Ga", 0.4987, 0.8326, 0.5464], ["Ga", 0.4987, 0.3335, 0.5474], ["Ga", 0.6641, 0.6645, 0.5476], ["Ga", 0.8335, 0.0014, 0.5479], ["Ga", 0.6678, 0.1666, 0.5478], ["Ga", 0.8346, 0.5003, 0.5463], ["Ga", 0.0005, 0.8347, 0.5468], ["Ga", 0.9993, 0.332, 0.5492], ["N", 0.0, 0.5, 0.5337], ["N", 0.1667, 0.8333, 0.5337], ["N", 0.0, 0.0, 0.5337], ["N", 0.1667, 0.3333, 0.5337], ["N", 0.3333, 0.6667, 0.5337], ["N", 0.3333, 0.1667, 0.5337], ["N", 0.5, 0.5, 0.5337], ["N", 0.6667, 0.8333, 0.5337], ["N", 0.5, 0.0, 0.5337], ["N", 0.6667, 0.3333, 0.5337], ["N", 0.8333, 0.6667, 0.5337], ["N", 0.8333, 0.1667, 0.5337], ["Ga", 0.0, 0.5, 0.4916], ["Ga", 0.1667, 0.8333, 0.4916], ["Ga", 0.0, 0.0, 0.4916], ["Ga", 0.1667, 0.3333, 0.4916], ["Ga", 0.3333, 0.6667, 0.4916], ["Ga", 0.3333, 0.1667, 0.4916], ["Ga", 0.5, 0.5, 0.4916], ["Ga", 0.6667, 0.8333, 0.4916], ["Ga", 0.5, 0.0, 0.4916], ["Ga", 0.6667, 0.3333, 0.4916], ["Ga", 0.8333, 0.6667, 0.4916], ["Ga", 0.8333, 0.1667, 0.4916], ["N", 0.1667, 0.6667, 0.4778], ["N", 0.3333, 1.0, 0.4778], ["N", 0.1667, 0.1667, 0.4778], ["N", 0.3333, 0.5, 0.4778], ["N", 0.5, 0.8333, 0.4778], ["N", 0.5, 0.3333, 0.4778], ["N", 0.6667, 0.6667, 0.4778], ["N", 0.8333, 1.0, 0.4778], ["N", 0.6667, 0.1667, 0.4778], ["N", 0.8333, 0.5, 0.4778], ["N", 0.0, 0.8333, 0.4778], ["N", 1.0, 0.3333, 0.4778], ["Ga", 0.1667, 0.6667, 0.4358], ["Ga", 0.3333, 1.0, 0.4358], ["Ga", 0.1667, 0.1667, 0.4358], ["Ga", 0.3333, 0.5, 0.4358], ["Ga", 0.5, 0.8333, 0.4358], ["Ga", 0.5, 0.3333, 0.4358], ["Ga", 0.6667, 0.6667, 0.4358], ["Ga", 0.8333, 1.0, 0.4358], ["Ga", 0.6667, 0.1667, 0.4358], ["Ga", 0.8333, 0.5, 0.4358], ["Ga", 0.0, 0.8333, 0.4358], ["Ga", 1.0, 0.3333, 0.4358], ["N", 0.0, 0.5, 0.422], ["N", 0.1667, 0.8333, 0.422], ["N", 0.0, 0.0, 0.422], ["N", 0.1667, 0.3333, 0.422], ["N", 0.3333, 0.6667, 0.422], ["N", 0.3333, 0.1667, 0.422], ["N", 0.5, 0.5, 0.422], ["N", 0.6667, 0.8333, 0.422], ["N", 0.5, 0.0, 0.422], ["N", 0.6667, 0.3333, 0.422], ["N", 0.8333, 0.6667, 0.422], ["N", 0.8333, 0.1667, 0.422], ["Ga", 0.0, 0.5, 0.3799], ["Ga", 0.1667, 0.8333, 0.3799], ["Ga", 0.0, 0.0, 0.3799], ["Ga", 0.1667, 0.3333, 0.3799], ["Ga", 0.3333, 0.6667, 0.3799], ["Ga", 0.3333, 0.1667, 0.3799], ["Ga", 0.5, 0.5, 0.3799], ["Ga", 0.6667, 0.8333, 0.3799], ["Ga", 0.5, 0.0, 0.3799], ["Ga", 0.6667, 0.3333, 0.3799], ["Ga", 0.8333, 0.6667, 0.3799], ["Ga", 0.8333, 0.1667, 0.3799], ["N", 0.1667, 0.6667, 0.3661], ["N", 0.3333, 1.0, 0.3661], ["N", 0.1667, 0.1667, 0.3661], ["N", 0.3333, 0.5, 0.3661], ["N", 0.5, 0.8333, 0.3661], ["N", 0.5, 0.3333, 0.3661], ["N", 0.6667, 0.6667, 0.3661], ["N", 0.8333, 1.0, 0.3661], ["N", 0.6667, 0.1667, 0.3661], ["N", 0.8333, 0.5, 0.3661], ["N", 0.0, 0.8333, 0.3661], ["N", 1.0, 0.3333, 0.3661], ["H", 0.3333, 1.0, 0.3442], ["H", 0.1667, 0.1667, 0.3442], ["H", 0.3333, 0.5, 0.3442], ["H", 0.5, 0.8333, 0.3442], ["H", 0.6667, 0.6667, 0.3442], ["H", 0.6667, 0.1667, 0.3442], ["H", 0.8333, 0.5, 0.3442], ["H", 0.0, 0.8333, 0.3442], ["H", 1.0, 0.3333, 0.3442], ["Ga", 0.998, 0.5018, 0.9999], ["Ga", 0.172, 0.8284, 0.9988], ["Ga", 0.0115, 0.0099, 0.9993], ["Ga", 0.1775, 0.3463, 0.9955], ["Ga", 0.3419, 0.6718, 0.9985], ["Ga", 0.339, 0.1663, 0.9969], ["Ga", 0.5021, 0.5006, 0.0021], ["Ga", 0.6705, 0.8343, 0.0027], ["Ga", 0.5056, 1.0, 0.9984], ["Ga", 0.6676, 0.3403, 0.0026], ["Ga", 0.8399, 0.6733, 0.0042], ["Ga", 0.8355, 0.1675, 0.0042], ["N", 0.1697, 0.661, 0.0136], ["N", 0.3375, 0.9976, 0.0124], ["N", 0.1764, 0.1778, 0.0123], ["N", 0.3393, 0.5065, 0.0138], ["N", 0.5038, 0.835, 0.015], ["N", 0.5009, 0.335, 0.0151], ["N", 0.6691, 0.6669, 0.0151], ["N", 0.8381, 0.003, 0.0143], ["N", 0.6696, 0.1719, 0.0128], ["N", 0.836, 0.5032, 0.0157], ["N", 0.0109, 0.8407, 0.0137], ["N", 0.0035, 0.3355, 0.012], ["Ga", 0.1677, 0.6662, 0.0555], ["Ga", 0.3336, 0.9999, 0.0547], ["Ga", 0.1692, 0.1695, 0.0544], ["Ga", 0.3333, 0.501, 0.0555], ["Ga", 0.4991, 0.8329, 0.0561], ["Ga", 0.4987, 0.3328, 0.0563], ["Ga", 0.666, 0.6659, 0.0568], ["Ga", 0.8345, 0.9998, 0.0565], ["Ga", 0.6655, 0.1666, 0.0561], ["Ga", 0.834, 0.5002, 0.0569], ["Ga", 0.0032, 0.8357, 0.0558], ["Ga", 0.0026, 0.335, 0.0554], ["N", 0.0, 0.5, 0.0696], ["N", 0.1667, 0.8333, 0.0696], ["N", 0.0, 0.0, 0.0696], ["N", 0.1667, 0.3333, 0.0696], ["N", 0.3333, 0.6667, 0.0696], ["N", 0.3333, 0.1667, 0.0696], ["N", 0.5, 0.5, 0.0696], ["N", 0.6667, 0.8333, 0.0696], ["N", 0.5, 0.0, 0.0696], ["N", 0.6667, 0.3333, 0.0696], ["N", 0.8333, 0.6667, 0.0696], ["N", 0.8333, 0.1667, 0.0696], ["Ga", 0.0, 0.5, 0.1117], ["Ga", 0.1667, 0.8333, 0.1117], ["Ga", 0.0, 0.0, 0.1117], ["Ga", 0.1667, 0.3333, 0.1117], ["Ga", 0.3333, 0.6667, 0.1117], ["Ga", 0.3333, 0.1667, 0.1117], ["Ga", 0.5, 0.5, 0.1117], ["Ga", 0.6667, 0.8333, 0.1117], ["Ga", 0.5, 0.0, 0.1117], ["Ga", 0.6667, 0.3333, 0.1117], ["Ga", 0.8333, 0.6667, 0.1117], ["Ga", 0.8333, 0.1667, 0.1117], ["N", 0.1667, 0.6667, 0.1255], ["N", 0.3333, 1.0, 0.1255], ["N", 0.1667, 0.1667, 0.1255], ["N", 0.3333, 0.5, 0.1255], ["N", 0.5, 0.8333, 0.1255], ["N", 0.5, 0.3333, 0.1255], ["N", 0.6667, 0.6667, 0.1255], ["N", 0.8333, 1.0, 0.1255], ["N", 0.6667, 0.1667, 0.1255], ["N", 0.8333, 0.5, 0.1255], ["N", 0.0, 0.8333, 0.1255], ["N", 1.0, 0.3333, 0.1255], ["Ga", 0.1667, 0.6667, 0.1675], ["Ga", 0.3333, 1.0, 0.1675], ["Ga", 0.1667, 0.1667, 0.1675], ["Ga", 0.3333, 0.5, 0.1675], ["Ga", 0.5, 0.8333, 0.1675], ["Ga", 0.5, 0.3333, 0.1675], ["Ga", 0.6667, 0.6667, 0.1675], ["Ga", 0.8333, 1.0, 0.1675], ["Ga", 0.6667, 0.1667, 0.1675], ["Ga", 0.8333, 0.5, 0.1675], ["Ga", 0.0, 0.8333, 0.1675], ["Ga", 1.0, 0.3333, 0.1675], ["N", 0.0, 0.5, 0.1813], ["N", 0.1667, 0.8333, 0.1813], ["N", 0.0, 0.0, 0.1813], ["N", 0.1667, 0.3333, 0.1813], ["N", 0.3333, 0.6667, 0.1813], ["N", 0.3333, 0.1667, 0.1813], ["N", 0.5, 0.5, 0.1813], ["N", 0.6667, 0.8333, 0.1813], ["N", 0.5, 0.0, 0.1813], ["N", 0.6667, 0.3333, 0.1813], ["N", 0.8333, 0.6667, 0.1813], ["N", 0.8333, 0.1667, 0.1813], ["Ga", 0.0, 0.5, 0.2234], ["Ga", 0.1667, 0.8333, 0.2234], ["Ga", 0.0, 0.0, 0.2234], ["Ga", 0.1667, 0.3333, 0.2234], ["Ga", 0.3333, 0.6667, 0.2234], ["Ga", 0.3333, 0.1667, 0.2234], ["Ga", 0.5, 0.5, 0.2234], ["Ga", 0.6667, 0.8333, 0.2234], ["Ga", 0.5, 0.0, 0.2234], ["Ga", 0.6667, 0.3333, 0.2234], ["Ga", 0.8333, 0.6667, 0.2234], ["Ga", 0.8333, 0.1667, 0.2234], ["N", 0.1667, 0.6667, 0.2371], ["N", 0.3333, 1.0, 0.2371], ["N", 0.1667, 0.1667, 0.2371], ["N", 0.3333, 0.5, 0.2371], ["N", 0.5, 0.8333, 0.2371], ["N", 0.5, 0.3333, 0.2371], ["N", 0.6667, 0.6667, 0.2371], ["N", 0.8333, 1.0, 0.2371], ["N", 0.6667, 0.1667, 0.2371], ["N", 0.8333, 0.5, 0.2371], ["N", 0.0, 0.8333, 0.2371], ["N", 1.0, 0.3333, 0.2371], ["H", 0.3333, 1.0, 0.2591], ["H", 0.1667, 0.1667, 0.2591], ["H", 0.3333, 0.5, 0.2591], ["H", 0.5, 0.8333, 0.2591], ["H", 0.6667, 0.6667, 0.2591], ["H", 0.6667, 0.1667, 0.2591], ["H", 0.8333, 0.5, 0.2591], ["H", 0.0, 0.8333, 0.2591], ["H", 1.0, 0.3333, 0.2591], ["O", 0.8979, 0.0755, 0.6938], ["Mg", 0.1019, 0.1731, 0.6759], ["Si", 0.5599, 0.8459, 0.9472], ["Mg", 0.7557, 0.9233, 0.8863], ["N", 0.2213, 0.5694, 0.6936], ["O", 0.5354, 0.3542, 0.9144], ["O", 0.4064, 0.5289, 0.9107], ["O", 0.6604, 0.153, 0.8252], ["Mg", 0.717, 0.7951, 0.7708], ["Mg", 0.8087, 0.9671, 0.6576], ["O", 0.6846, 0.3925, 0.6375], ["O", 0.936, 0.4869, 0.9613], ["N", 0.7136, 0.1132, 0.8843], ["O", 0.9548, 0.4985, 0.6442], ["Si", 0.486, 0.5432, 0.8784], ["Mg", 0.517, 0.3168, 0.6627], ["N", 0.9219, 0.6357, 0.8695], ["O", 0.68, 0.3622, 0.7348], ["N", 0.1944, 0.4001, 0.9562], ["Si", 0.1687, 0.9152, 0.711], ["N", 0.0686, 0.9713, 0.6962], ["O", 0.587, 0.8642, 0.9137], ["Si", 0.4854, 0.8104, 0.6544], ["O", 0.2159, 0.1931, 0.9113], ["Si", 0.5184, 0.8638, 0.7211], ["O", 0.3221, 0.3248, 0.81], ["Mg", 0.0407, 0.4347, 0.9322], ["N", 0.809, 0.5455, 0.9151], ["O", 0.8448, 0.674, 0.9645], ["Mg", 0.5238, 0.0039, 0.8993], ["O", 0.8768, 0.4856, 0.7694], ["N", 0.4334, 0.3762, 0.8652], ["Mg", 0.3262, 0.9081, 0.7632], ["O", 0.1296, 0.9578, 0.8897], ["Si", 0.1094, 0.0938, 0.8857], ["O", 0.1914, 0.1428, 0.853], ["Mg", 0.0703, 0.1843, 0.9358], ["N", 0.6912, 0.3459, 0.869], ["O", 0.9714, 0.2283, 0.7569], ["O", 0.0023, 0.0162, 0.9609], ["O", 0.6785, 0.8194, 0.963], ["Si", 0.0601, 0.6788, 0.846], ["O", 0.1974, 0.9505, 0.7443], ["O", 0.4753, 0.4755, 0.9601], ["O", 0.0759, 0.4202, 0.8037], ["O", 0.2144, 0.2991, 0.7089], ["Mg", 0.2874, 0.0572, 0.9198], ["Si", 0.5229, 0.2996, 0.8808], ["O", 0.8931, 0.9473, 0.7433], ["O", 0.9781, 0.9862, 0.6416], ["O", 0.0858, 0.5403, 0.8522], ["Si", 0.8154, 0.6722, 0.8911], ["O", 0.3267, 0.5033, 0.7667], ["O", 0.9296, 0.3958, 0.8964], ["O", 0.6116, 0.3885, 0.7891], ["O", 0.4878, 0.8657, 0.8283], ["Mg", 0.9892, 0.8366, 0.6614], ["Si", 0.8906, 0.2061, 0.8927], ["Mg", 0.0689, 0.5938, 0.7863], ["O", 0.1024, 0.1217, 0.7794], ["O", 0.562, 0.6984, 0.8027], ["O", 0.6053, 0.03, 0.7185], ["O", 0.8596, 0.6726, 0.6388], ["Mg", 0.2701, 0.4857, 0.7271], ["Si", 0.7314, 0.2202, 0.8556], ["O", 0.4632, 0.501, 0.7078], ["Si", 0.3267, 0.9812, 0.6559], ["Mg", 0.7776, 0.0523, 0.8249], ["Mg", 0.2736, 0.1248, 0.7675], ["Mg", 0.5416, 0.1853, 0.799], ["Mg", 0.9474, 0.3823, 0.7463], ["O", 0.4683, 0.4555, 0.6449], ["O", 0.1256, 0.5724, 0.7459], ["O", 0.6421, 0.2407, 0.6861], ["Mg", 0.414, 0.6934, 0.7767], ["O", 0.5634, 0.9803, 0.9627], ["O", 0.4193, 0.2416, 0.6989], ["N", 0.144, 0.3364, 0.6491], ["N", 0.2352, 0.8006, 0.8531], ["O", 0.3498, 0.8021, 0.7305], ["O", 0.4331, 0.1275, 0.8832], ["Mg", 0.4694, 0.4525, 0.7819], ["O", 0.6542, 0.6065, 0.8802], ["O", 0.0225, 0.6909, 0.814], ["O", 0.3169, 0.9748, 0.6906], ["N", 0.3876, 0.1802, 0.9587], ["O", 0.6659, 0.3991, 0.9632], ["N", 0.3898, 0.6951, 0.9557], ["Mg", 0.2693, 0.6484, 0.8741], ["Mg", 0.8573, 0.8444, 0.945], ["Mg", 0.5144, 0.1558, 0.7225], ["O", 0.1758, 0.8663, 0.6423], ["O", 0.4484, 0.9385, 0.6448], ["O", 0.7084, 0.8729, 0.8462], ["Mg", 0.1724, 0.3318, 0.7832], ["O", 0.9249, 0.23, 0.929], ["O", 0.5119, 0.8069, 0.6881], ["Si", 0.5012, 0.3385, 0.9476], ["O", 0.8211, 0.9926, 0.7896], ["Si", 0.8437, 0.4703, 0.8858], ["N", 0.7819, 0.5277, 0.6874], ["O", 0.5662, 0.7933, 0.7457], ["Si", 0.3725, 0.3332, 0.7168], ["O", 0.7066, 0.6046, 0.7541], ["O", 0.382, 0.3079, 0.7506], ["O", 0.7912, 0.8085, 0.6928], ["O", 0.1903, 0.6215, 0.9157], ["O", 0.3503, 0.9013, 0.9206], ["O", 0.6309, 0.8401, 0.6396], ["N", 0.9045, 0.2584, 0.8505], ["Si", 0.7258, 0.4701, 0.7641], ["Si", 0.7546, 0.3807, 0.703], ["Si", 0.2678, 0.7538, 0.9368], ["N", 0.4441, 0.6445, 0.8593], ["Si", 0.056, 0.3916, 0.8377], ["O", 0.4536, 0.1025, 0.763], ["Mg", 0.051, 0.4304, 0.6713], ["O", 0.8428, 0.8148, 0.9053], ["O", 0.2904, 0.7671, 0.7924], ["O", 0.3778, 0.1342, 0.6416], ["Mg", 0.3312, 0.4922, 0.6667], ["Si", 0.9494, 0.0793, 0.7674], ["O", 0.3627, 0.6678, 0.6411], ["N", 0.9596, 0.0952, 0.8889], ["Si", 0.8219, 0.5301, 0.9495], ["O", 0.3579, 0.015, 0.8176], ["Mg", 0.2622, 0.0018, 0.8567], ["Mg", 0.6741, 0.6167, 0.7092], ["Si", 0.9129, 0.9478, 0.7084], ["Si", 0.5531, 0.7608, 0.8346], ["Si", 0.1922, 0.6647, 0.7164], ["Mg", 0.7604, 0.15, 0.6887], ["O", 0.1857, 0.3745, 0.8513], ["O", 0.7915, 0.1304, 0.6462], ["O", 0.1773, 0.776, 0.9615], ["O", 0.8898, 0.3544, 0.7049], ["Si", 0.355, 0.5179, 0.9434], ["Si", 0.3383, 0.8593, 0.823], ["Si", 0.287, 0.3088, 0.8435], ["Si", 0.8211, 0.5218, 0.653], ["O", 0.1069, 0.7457, 0.707]]}, "definitions": "The barrier for holes is the channel's valence edge less the insulator's, and that for electrons is the insulator's conduction edge less the channel's. By our own rule, the glass's valence edge passes over one filled level for every 20 anions, which in oxides usually puts it 0.2 to 0.7 eV under the highest, and with nitrogen can put it further. Its conduction edge passes over up to as many empty levels that are spread over fewer than ten atoms.", "run_times": ["r²SCAN and HSE06 on the channel's crystal (4 atoms): 11 s on 16 vCPUs (Intel Xeon).", "melt, quench and vibrations of the glass with PET-MAD, 6 runs (123 atoms): 3,328 to 4,312 s each on 4 vCPUs (AMD EPYC).", "r²SCAN relaxation of the glass in the DFT code, 6 runs (123 atoms): 94 to 360 s each on 16 vCPUs (AMD EPYC, Intel Xeon).", "levels of the glass in the DFT code, once with HSE06 and twice with dielectric-dependent PBE0, 6 runs (123 atoms): 238 to 524 s each on 16 vCPUs (AMD EPYC, Intel Xeon).", "melt and quench of the insulator on the channel with PET-MAD, 10 runs (309 atoms): 754 to 1,871 s each on 16 vCPUs (AMD EPYC, Intel Xeon).", "r²SCAN relaxation of the stack in the DFT code, 10 runs (399 atoms): 412 to 1,159 s each on 16 vCPUs (AMD EPYC, Intel Xeon)."]}